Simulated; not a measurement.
{"formula": "CaFeOSe", "space_group": "Cmc2_1", "property": "piezoelectric response", "method": {"name": "r²SCAN, from the Berry phases and stresses of strained cells, the Born charges and the vibrations at Γ, at 0 K, with those charges from Berry phases, and with the electronic permittivity in HSE06, in its magnetic order", "program": "dft", "known_error": "In our tests of r²SCAN on three crystals like wurtzite, d₃₃ was 2 to 20% from the measured one, and a soft crystal's coefficients, or those whose electrons' and atoms' parts largely cancel, can be much further off; none of those tests was on a magnet."}, "notes": ["Perturbation theory here doesn't take r²SCAN with spin, so the electronic permittivity, on which k² and g rest in part, is HSE06's. In our tests HSE06's electronic permittivity was 5% below the measured one in MnO, and 7 to 25% below PBEsol+U's in four oxides.", "The coefficients are the independent ones of one domain, in Voigt's notation, with x along a and y in the plane of a and b. e is for a held strain, and d for a free crystal.", "The remaining notes are on the crystal's structure and ground state.", "r²SCAN can choose the wrong magnetic order, or give one to a crystal that really has none.", "r²SCAN puts the magnetic metals Cr, Fe and Co too low in energy beside many of their compounds, so this crystal's energy above the hull may be too high."], "caution": "Some of these results are doubtful; see the notes after them.", "values": {"largest_longitudinal_e_C_per_m2": 0.28, "largest_longitudinal_d_pC_per_N": 5.2, "largest_shear_d_pC_per_N": 9.9, "size_of_hydrostatic_d_pC_per_N": 2.6, "largest_longitudinal_g_mV_m_per_N": 56.6, "largest_thickness_coupling_k2_percent": 1.0, "largest_shear_thickness_coupling_k2_percent": 2.4, "largest_clamped_film_e31f_C_per_m2": 0.31, "largest_harvesting_figure_GPa": 1.1, "e_C_per_m2": {"e15": -0.24, "e24": -0.23, "e31": -0.13, "e32": -0.27, "e33": -0.01}, "d_pC_per_N": {"d15": -8.7, "d24": -9.9, "d31": 0.7, "d32": -4.0, "d33": 0.7}, "elastic_constants_GPa": {"C11": 116, "C12": 58.9, "C13": 32.8, "C22": 84.0, "C23": 32.8, "C33": 143, "C44": 23.6, "C55": 27.0, "C66": 43.1}}, "structure": {"cell": {"a": 3.907, "b": 13.053, "c": 5.897}, "sites": [["Ca", "4a", 0, 0.168, 0], ["Fe", "4a", 0, 0.4571, 0.1395], ["O", "4a", 0, 0.4253, 0.4539], ["Se", "4a", 0, 0.1532, 0.4969]], "relaxed_in": "r²SCAN", "starting_structure": "a calculated one from the Open Quantum Materials Database"}, "ground_state": {"method": "r²SCAN", "program": "dft", "energy_above_hull_meV_per_atom": 45, "magnetic_order": "antiferromagnetic"}, "notes_on_the_results": {"notes": ["The longitudinal e is largest in size along (x, y, z) = (0.00, 0.81, 0.58), at −0.28 C/m². Of that, +0.19 comes from the electrons with the atoms held, and −0.47 from the atoms' shifts.", "A plate's most nearly longitudinal thickness vibration has a coupling k² of up to 1.0%, with the plate's normal along (x, y, z) = (0.00, 0.85, 0.52). Along it, the static permittivity with the cell held is 10.2, and the stiffness against stretching is 87 GPa. A shear thickness vibration's k² is up to 2.4%, with the normal along b. Its motion is along (x, y, z) = (0.00, 0.00, 1.00), with an e of 0.23 C/m² in size and a stiffness at zero field of 23.6 GPa. The static permittivity along that normal is 10.5.", "In a film that its substrate holds in the plane, the transverse coefficient e₃₁,f, which is the charge on its faces for a stretch in the plane, is up to 0.31 C/m² in size, with the film's normal along (x, y, z) = (0.00, 0.92, 0.39). With that normal, e₃₁,f is +0.31 C/m² for a stretch along (x, y, z) = (0.00, −0.39, 0.92), against +0.07 for one across that. Of the +0.31, −0.42 comes from the electrons with the atoms held, and +0.73 from the atoms' shifts. The harvesting figure e₃₁,f²/ε is up to 1.1 GPa, with the normal along (x, y, z) = (0.00, 0.92, 0.40), where the film's relative permittivity is 10.5.", "In size, the largest longitudinal d is 5.2 pC/N, along (x, y, z) = (0.00, 0.83, 0.56). The largest voltage coefficient g of a plate with electrodes on its faces, which is d over the free crystal's permittivity, both along its normal, is 56.6 mV m/N, along (x, y, z) = (0.00, 0.82, 0.58). The largest shear coefficient of any cut is 9.9 pC/N in size, with the field along b, and the shear in a plane that contains the field. The hydrostatic coefficient, which is the polarisation that an equal pressure on all sides gives, is 2.6 pC/N in size. For a field along the polar axis, in whichever sense gives the larger result, the least of the three principal strain coefficients is −0.7 pC/N. That is no further from zero than its error of 0.8 pC/N, so its sign isn't settled.", "For comparison, the crystal was relaxed again and calculated wholly in PBEsol, with a U of 3.5 eV on Fe. Its volume there is 0.8% smaller. That gives a largest longitudinal e of 0.40 C/m² and d of 7.6 pC/N. That relaxation, and any run in PBEsol with phonons or Berry phases, count in this record's times, but not in its values.", "The remaining notes are on the crystal's structure and ground state.", "Without a U, the gap in r²SCAN of a compound with moments on an open d shell can be several times too narrow."]}, "run_times": {"this_property": ["r²SCAN finite-difference Γ-point phonons with their ground state (8 atoms, 160 k-points, spin-polarised): 13 min on 16 vCPUs (AMD EPYC).", "r²SCAN single point with Berry-phase polarisation, 24 runs (8 atoms, spin-polarised): from 78 s to 3.1 min (both of those: 700 k-points) on 16 vCPUs (AMD EPYC), summing to 47 min.", "HSE06 single point (8 atoms, 48 k-points, spin-polarised): 39 s on 16 vCPUs (AMD EPYC).", "HSE06 DFPT permittivity and Born charges with their ground state (8 atoms, 48 k-points, 192-point k-mesh for the field's response in a reduced basis, 320-point k-mesh for the sum of the electric susceptibility, 12-point k-mesh for the exact exchange in that response, spin-polarised): 57 min on 32 vCPUs (Intel Xeon).", "PBEsol+U single point, 5 runs (8 atoms, spin-polarised): from 10 s (48 k-points, light settings) to 42 s (320 k-points) on 4 vCPUs (AMD EPYC), summing to 89 s.", "PBEsol+U search for the lowest filling of the orbitals, 2 runs (8 atoms, 36 k-points, spin-polarised, light settings): 10 to 29 s each on 4 vCPUs (AMD EPYC).", "PBEsol+U relaxation (8 atoms, 72 k-points, spin-polarised, 5 steps): 25 s on 4 vCPUs (AMD EPYC).", "PBEsol+U single point with band energies (8 atoms, 320 k-points, bands at 112 k-points, spin-polarised): 23 s on 16 vCPUs (AMD EPYC).", "PBEsol+U single point with band energies (8 atoms, 320 k-points, bands at 5 k-points, spin-polarised): 35 s on 4 vCPUs (AMD EPYC).", "PBEsol+U DFPT Γ-point phonons, permittivity and Born charges with their ground state (8 atoms, 120 k-points, 480-point k-mesh for the field's response in a reduced basis, 672-point k-mesh for the sum of the electric susceptibility, spin-polarised): 6.4 min on 16 vCPUs (AMD EPYC).", "PBEsol+U single point with Berry-phase polarisation, 7 runs (8 atoms, 486 k-points, spin-polarised): 64 s to 2.1 min each on 16 vCPUs (AMD EPYC), summing to 11 min.", "Together these used 52 vCPU-hours."]}}